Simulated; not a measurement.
{"subject": "Diffusion of one Re adatom on Fe(100)", "series": ["Adatoms on Fe(100), in which the adatom changes", "Re adatoms on metals' bcc (100) faces, in which the substrate's metal changes"], "method": {"RPBE": "Plane-wave PAW in the DFT code, with a cutoff of 420 eV (the middle of a smooth one), 3 × 3 k-points centred on Γ, Gaussian smearing of 0.15 eV extrapolated to zero, and a dipole correction. Spin is collinear, with a free moment. Each site and saddle is converged to 0.03 eV/Å on DFT's own forces, and each saddle's DFT curvature along its path is negative or nearly zero, unless a doubt says otherwise. Forces had an SCF tolerance of 1e-6 eV an atom, which is looser than the default. Each energy had the default, and the program's search for lower electronic states. In a magnetic slab that search keeps the order of the slab's moments.", "r²SCAN+rVV10": "Converged in the same way at its own lattice constant (-0.2%), with a cutoff of 510 eV. Its points began at RPBE's, and it had no search of its own for other sites or paths.", "search": "The learned potential PET-OMat-S v1.0.0, corrected to this case's 22 RPBE points, proposed the structures. From 5 unlike places it found 1 site and traced 1 path between sites, and 2 exchanges with one surface atom, of which DFT followed the lowest if it came within about 0.6 eV of the hops. Every energy here is DFT's, but which sites a saddle joins, and the stability of each point in other directions, rest on that corrected potential.", "left_out": "The energies have no zero-point or thermal part, and no spin–orbit coupling. The cell is neutral, and the surface has no defects but those named."}, "known_errors": ["Against 87 measured barriers on flat faces, mostly of metals, r²SCAN+rVV10's median error is 26% (0.08 eV), more often too high than too low, which misses our mark of 20%. Between cases that share an adatom or a substrate and differ by over 0.1 eV, it has the right order in 169 of 186 pairs, with a mean error of 47% of the mean difference. The measurements have errors too, and those of different laboratories sometimes differ severalfold. On the 67 that all three have, the median errors are 25% in r²SCAN+rVV10, 26% in PBEsol and 19% in RPBE.", "Against 26 measured adsorption energies of metal atoms, nearly all on metals, r²SCAN+rVV10's median error is 26% (0.53 eV; always guessing the measured median gives 15%), and it binds too strongly in 21. That misses our mark of 10%.", "A harder search from other starts, begun on another potential, was made for 24 random cases of this sort. It changed none of 31 barriers by over 0.03 eV, and 2 more had a value in only one of the searches. Rearranged structures are only met by chance, and it met one over 0.1 eV below the usual search's lowest in 1 of those cases. In one its lowest site was 1.6 eV (20%) higher.", "In 15 random cases on flat metals, two more layers with a finer k-mesh and more vacuum changed barriers by a mean of 0.01 eV (2% of their mean size) and at most 0.03 eV, and adsorption energies by a mean of 0.04 eV (1% or less of their mean size) and at most 0.14 eV. In 1 case the larger cell gave no barrier. In one more the two cells' lowest sites were unlike structures, 2.8 eV apart.", "In 11 random cases on flat metals, a wider cell changed barriers by a mean of 0.01 eV (3% of their mean size) and at most 0.07 eV, and adsorption energies by a mean of 0.04 eV (1% of their mean size) and at most 0.11 eV. In one more the two cells' lowest sites were unlike structures, 1.1 eV apart."], "meanings": "An adsorption energy is from the clean slab and the free atom, and is negative where the atom binds. A barrier for hopping is the highest saddle on the lowest route that was found from the adatom's lowest site to a copy of it, less that site's energy. A structure counts as rearranged, and not as a site, if an atom of the slab has left its place, or if the adatom lies over 2 Å below where it would touch the slab from above (by covalent radii). In an exchange the adatom takes a surface atom's place, and that atom becomes the adatom. Its barrier also counts from the lowest site.", "energies_eV": {"barrier for hopping, in the easiest direction": {"RPBE": 0.466, "r²SCAN+rVV10": 1.007}, "barrier for exchange with a surface atom": {"RPBE": 0.319, "r²SCAN+rVV10": 0.818}, "adsorption energy": {"RPBE": -4.724, "r²SCAN+rVV10": -5.157}, "energy after an exchange, from the adatom's lowest site": {"RPBE": -1.018}}, "rates_per_second": {"about": "At 25, 100, 250 and 400 °C, for crossing one copy of that saddle from the site that its barrier counts from, by transition-state theory with no tunnelling or recrossing. Every method takes RPBE's prefactors, which treat the adatom alone, on a held slab, as a quantum harmonic oscillator. The prefactors haven't been checked against measurements, and an error of 0.1 eV in a barrier changes a rate 49-fold at 25 °C and 5.6-fold at 400 °C.", "hopping, in the easiest direction": {"prefactor": "1.6e12, 1.6e12, 1.6e12, 1.6e12 (from vibrations of 2.5, 2.5 and 4.0 THz at the site, and 3.7 and 4.1 THz across the saddle)", "RPBE": "2.2e4, 8.3e5, 5.3e7, 5.3e8", "r²SCAN+rVV10": "1.5e-5, 4.1e-2, 3.2e2, 4.7e4"}, "exchange with a surface atom": {"prefactor": "1.6e12, 1.6e12, 1.6e12, 1.6e12 (assumed to be that for hopping in the easiest direction, so these rates may be tenfold off or more)", "RPBE": "6.6e6, 8.0e7, 1.4e9, 6.7e9", "r²SCAN+rVV10": "2.4e-2, 1.5e1, 2.1e4, 1.2e6"}}, "routes_in_RPBE": {"barrier for hopping, in the easiest direction": "Routes of this height span the whole plane. On the corrected potential one of them has 1 move, of 2.9 Å, and advances by (-2.9, 0.0) Å.", "barrier for exchange with a surface atom": "On the corrected potential the Fe atom that is pushed out ends 3.9 Å from where the adatom was."}, "sites_and_saddles_in_RPBE": {"lowest site": {"place": "a fourfold hollow", "nearest_neighbours_A": "4 Fe at 2.39, 1 Fe at 2.79", "height_over_the_clean_slab's_outermost_atom_A": 1.33, "most_displaced_atom_of_the_slab": "Fe, by 0.04 Å", "adatom's_Bader_charge_e": -0.43, "adatom's_Hirshfeld_moment_muB_along_the_top_layer's": -0.04, "change_in_the_work_function_eV": 0.04, "atoms_around_the_adatom_A": "Re 0.00 0.00 0.00; Fe 1.41 1.41 -1.31; Fe -1.42 -1.41 -1.30; Fe 1.42 -1.42 -1.30; Fe -1.42 1.41 -1.31; Fe 0.00 0.00 -2.79; Fe 2.86 0.00 -2.76; Fe 0.00 -2.86 -2.76; Fe 0.00 2.86 -2.76; Fe -2.86 0.00 -2.76"}, "saddle of the hop": {"energy_over_the_lowest_site_eV": 0.466, "place": "a bridge", "nearest_neighbours_A": "2 Fe at 2.18", "height_over_the_clean_slab's_outermost_atom_A": 0.94, "most_displaced_atom_of_the_slab": "Fe, by 0.49 Å", "adatom's_Bader_charge_e": -0.31, "adatom's_Hirshfeld_moment_muB_along_the_top_layer's": -1.33, "change_in_the_work_function_eV": 0.1, "adatom's_rough_share_of_the_motion_along_the_path": 0.85, "atoms_around_the_adatom_A": "Re 0.00 0.00 0.00; Fe 0.00 -1.90 -1.08; Fe 0.00 1.90 -1.08; Fe 1.36 0.00 -2.34; Fe -1.37 0.00 -2.34; Fe 2.65 -1.37 -0.84; Fe 2.65 1.37 -0.84; Fe -2.66 1.37 -0.85; Fe -2.66 -1.37 -0.85; Fe 1.48 -2.93 -2.46; Fe 1.48 2.93 -2.46; Fe -1.49 -2.93 -2.46; Fe -1.49 2.93 -2.46; Fe -0.01 -1.45 -3.85; Fe -0.01 1.45 -3.85"}, "saddle of the exchange": {"energy_over_the_lowest_site_eV": 0.319, "nearest_neighbours_A": "1 Fe at 2.30, 1 Fe at 2.32, 2 Fe at 2.39, 1 Fe at 2.58", "height_over_the_clean_slab's_outermost_atom_A": 0.7, "most_displaced_atom_of_the_slab": "Fe, by 0.80 Å", "adatom's_Bader_charge_e": -0.36, "adatom's_Hirshfeld_moment_muB_along_the_top_layer's": -0.9, "change_in_the_work_function_eV": 0.21, "adatom's_rough_share_of_the_motion_along_the_path": 0.26, "atoms_around_the_adatom_A": "Re 0.00 0.00 0.00; Fe 0.37 0.37 -2.24; Fe -1.60 -1.60 -0.48; Fe 2.03 -1.06 -0.68; Fe -1.07 2.03 -0.68; Fe 1.76 1.76 -0.69; Fe 0.31 -2.42 -2.00; Fe -2.42 0.31 -2.00; Fe 3.25 0.39 -2.15; Fe 0.38 3.25 -2.15; Fe -1.07 -1.06 -3.63; Fe 1.80 -1.06 -3.60; Fe -1.07 1.80 -3.60"}, "end of the exchange": {"energy_over_the_lowest_site_eV": -1.018, "nearest_neighbours_A": "1 Fe at 2.41, 3 Fe at 2.45, 1 Fe at 2.50, 2 Fe at 2.72, 2 Fe at 2.83, 1 Fe at 2.87", "height_over_the_clean_slab's_outermost_atom_A": -0.07, "most_displaced_atom_of_the_slab": "Fe, by 2.38 Å, with its neighbours 1 Re at 2.41, 2 Fe at 2.42, 1 Fe at 2.45 Å", "place": "in the place of the atom that it pushed out", "adatom's_Bader_charge_e": -0.3, "adatom's_Hirshfeld_moment_muB_along_the_top_layer's": -0.75, "change_in_the_work_function_eV": 0.06, "atoms_around_the_adatom_A": "Re 0.00 0.00 0.00; Fe -1.36 -1.36 1.45; Fe -1.42 1.44 -1.38; Fe 1.44 -1.42 -1.38; Fe -1.43 -1.43 -1.39; Fe 1.46 1.46 -1.41; Fe 0.07 2.72 0.07; Fe 2.72 0.06 0.07; Fe -2.83 0.00 0.10; Fe 0.00 -2.83 0.10; Fe 0.01 0.01 -2.87; Fe -2.80 -2.80 0.11; Fe -2.81 2.85 0.05; Fe 2.85 -2.81 0.05; Fe 2.84 2.84 0.06; Fe -2.85 0.02 -2.84; Fe 0.02 -2.85 -2.84; Fe 0.01 2.88 -2.85; Fe 2.88 0.01 -2.85"}}, "clean_surface": {"work_function_eV": {"RPBE": 3.71, "r²SCAN+rVV10": 3.82}, "top_layer's_d_band_centre_from_the_Fermi_level_eV": {"RPBE": {"Fe": -1.15}}, "largest_Hirshfeld_moment_of_an_atom_muB": {"RPBE": 3.12, "r²SCAN+rVV10": 3.29}}, "free_atom": {"moment_muB": {"RPBE": 5.0, "r²SCAN+rVV10": 5.0}}, "run_times": ["r²SCAN+rVV10 relaxation of a bulk metal in the DFT code (1 atoms): 10 s on 8 vCPUs (AMD EPYC).", "r²SCAN+rVV10 relaxation of a clean slab (96 atoms): 678 s on 16 vCPUs (AMD EPYC).", "RPBE relaxation of a bulk metal in the DFT code (1 atoms): 7 s on 8 vCPUs (AMD EPYC).", "RPBE relaxation of a clean slab, 2 runs (96 atoms): 72 to 321 s each on 16 vCPUs (AMD EPYC).", "search for sites and paths on the learned potential PET-OMat-S v1.0.0 (97 atoms): 171 s on 8 vCPUs (AMD EPYC).", "RPBE single points that steer the search in the DFT code, 4 runs (97 atoms): 22 to 31 s each on one H100.", "search for sites and paths on the learned potential PET-OMat-S v1.0.0, corrected to the DFT points so far, 2 runs (97 atoms): 149 to 159 s each on 8 vCPUs (Intel Xeon).", "RPBE points that settle a minimum, and its search for lower states, in the DFT code, 2 runs (97 atoms): 42 to 52 s each on one H100.", "RPBE points that settle a saddle, and its search for lower states, in the DFT code, 2 runs (97 atoms): 60 to 66 s each on one H100.", "RPBE single point of a clean slab, with the search for lower states, in the DFT code (96 atoms): 370 s on 16 vCPUs (AMD EPYC).", "RPBE states of a free atom in the DFT code (1 atoms): 10 s on 8 vCPUs (AMD EPYC).", "RPBE single points for the adatom's vibrations in the DFT code, 2 runs (97 atoms): 38 to 53 s each on one H100.", "r²SCAN+rVV10 single point of a clean slab, with the search for lower states, in the DFT code (96 atoms): 722 s on 16 vCPUs (AMD EPYC).", "r²SCAN+rVV10 states of a free atom in the DFT code (1 atoms): 32 s on 8 vCPUs (AMD EPYC).", "r²SCAN+rVV10 points that settle a minimum, and its search for lower states, in the DFT code (97 atoms): 58 s on one H100.", "r²SCAN+rVV10 points that settle a saddle, and its search for lower states, in the DFT code, 2 runs (97 atoms): 97 to 167 s each on one H100."]}